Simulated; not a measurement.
{"formula": "KNaMg2Cl6", "space_group": "C2/c", "property": "effective masses", "method": {"name": "r²SCAN+rVV10 without spin–orbit coupling or phonons, as the bare bands' conductivity masses, averaged over each edge's carriers at 300 K", "program": "The DFT code and BoltzTraP2 26.3.1", "known_error": "We have no test on bands as narrow as its holes', whose masses depend strongly on the functional, and whose real carriers often hop as small polarons, while in our tests the electrons' masses of 12 semiconductors were 8% off HSE06's."}, "notes": ["A carrier's mass is the harmonic mean over directions.", "The distance to the next band is the least at one k-point, among the states within 0.1 eV of the edge.", "Values are capped at 50 mₑ. A heavier mass is only rough, and the interpolation's noise can make it far too light.", "Coordinates of k are in the reciprocal axes of the conventional cell.", "The remaining notes are on the crystal's structure and ground state.", "The gap of a halide in r²SCAN+rVV10 is typically 25 to 35% too narrow, by our tests."], "values": {"electron_mass_mₑ": 0.46, "electron_masses_by_direction_mₑ": {"at 3° from c": 0.43, "across that direction": 0.47}, "electron_density_of_states_mass_mₑ": 0.45, "effective_density_of_conduction_states_at_300_K_per_cm3": 7.6e+18, "conduction_bottom_at": "Γ", "distance_to_the_next_conduction_band_eV": 1.55, "hole_mass_mₑ": 3.4, "hole_masses_by_direction_mₑ": {"along [10−1]": 1.2, "at 26° from the normal to the ab plane": 42, "along b": "over 50"}, "hole_density_of_states_mass_mₑ": 7.9, "effective_density_of_valence_states_at_300_K_per_cm3": 5.6e+20, "valence_top_at": "zone-boundary point k = (1, 0, 0)", "distance_to_the_next_valence_band_eV": 0.09}, "structure": {"cell": {"a": 12.944, "b": 12.681, "c": 6.845, "beta": 98.16}, "sites": [["K", "4e", 0, 0.0934, 0.25], ["Na", "4e", 0, 0.7241, 0.25], ["Mg", "8f", 0.1932, 0.4134, 0.2876], ["Cl", "8f", 0.119, 0.2743, 0.1069], ["Cl", "8f", 0.1265, 0.102, 0.6607], ["Cl", "8f", 0.1391, 0.4292, 0.6071]], "relaxed_in": "r²SCAN+rVV10", "starting_structure": "a calculated one from the Alexandria database"}, "ground_state": {"method": "r²SCAN+rVV10", "program": "dft", "energy_above_hull_meV_per_atom": 94, "magnetic_order": "none"}, "notes_on_the_results": {"notes": ["Holes, whose edge lies at the zone-boundary point k = (1, 0, 0): 1.17 mₑ along [10−1], 41.6 at 26° from the normal to the ab plane and 92 along b, with a harmonic mean of 3.37. Their density-of-states mass, with all bands and valleys, is 7.90 mₑ. At the edge's own wavevector, the next band lies 0.28 eV lower. Among the states within 0.1 eV of the edge, that vertical distance falls to about 0.09 eV."]}, "run_times": {"this_property": ["r²SCAN+rVV10 single point with band energies, 6 runs (20 atoms, 24 k-points): from 11 s (bands at 34 k-points) to 61 s (bands at 320 k-points) on 16 vCPUs (Intel Xeon), summing to 3.2 min.", "BoltzTraP2, band interpolation and Boltzmann transport (20 atoms, 5 bands, 770 irreducible k-points): 22 s on 4 vCPUs (AMD EPYC).", "Together these used 53 vCPU-minutes."]}}